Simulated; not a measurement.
{"formula": "Ca3AgZn8", "space_group": "R3m", "property": "orbital make-up of the electronic states", "method": {"name": "r²SCAN, with Löwdin's projections of the states", "program": "our DFT code", "known_error": "In our tests on 61 crystals, our DFT code and VASP agreed within 0.05 eV on a centre and 1 point on a share nine times in ten, but another choice of orbitals often changes a share by 10 to 60% of itself, and typically moves a centre by 0.1 eV, or by 0.3 for an early metal's d and 0.7 for a metal's p."}, "notes": ["Our DFT code projects the states on free atoms' orbitals, made orthogonal by Löwdin's method, and our own script averages over energy, so counts and shares are approximate.", "A shell's centre is the mean energy of the middle 80% of its filled states, over all its element's atoms, and its marks are the means around their 10% and 90% points. Its count includes its share of the bonds, so a formally empty shell has one too.", "In our tests against measurement (in arXiv:1505.05245 and arXiv:2007.11150), r²SCAN put the d states of Zn and Cd 1.6 to 3.2 eV too high.", "Energies are from the Fermi level, and states are counted down to −12 eV, or −17 for Zn 3d. A shell may have gaps between its marks, so its centre is a mean and needn't be a level. Weight in a distant band can pull a mark far out, and the centre too.", "Densities of states are of both spins, and are converged to about 5%, except beside narrow peaks and in dips. Those at the Fermi level are averaged over about 0.1 eV, so beside a steep edge they take in its tail.", "The empty d shell of Ca is projected on for the shares, and not for the counts.", "The d shell of Ca is wide enough to take in part of the neighbours' states, so its weight at the Fermi level can be too high."], "caution": "Some of these results are doubtful; see the notes after them.", "values": {"filled_shells": {"Ag 4d": {"electrons_per_atom": 9.9, "centre_eV": -4.85, "lower_mark_eV": -5.4, "upper_mark_eV": -4.4}, "Zn 3d": {"electrons_per_atom": 10.0, "centre_eV": -7.51, "lower_mark_eV": -8.0, "upper_mark_eV": -7.1}}, "states_at_the_fermi_level_per_eV_per_atom": 0.37, "mean_states_per_eV_per_atom_in_ranges_from_the_fermi_level": {"−1.5 to 0 eV": 0.38, "−0.3 to 0 eV": 0.42, "0 to 0.3 eV": 0.37, "0 to 1.5 eV": 0.38}, "shares_at_the_fermi_level_percent": {"Ca 3d": 36, "Zn 3d": 1, "Ag 4d": 1, "the rest": 61}, "states_at_the_fermi_level_per_eV_per_atom_of_its_element": {"Ca 3d": 0.54, "Ag 4d": 0.035, "Zn 3d": 0.008}}, "structure": {"cell": {"a": 5.361, "c": 26.515}, "sites": [["Ca", "3a", 0, 0, 0], ["Ca", "3a", 0, 0, 0.1269], ["Ca", "3a", 0, 0, 0.5086], ["Ag", "3a", 0, 0, 0.6294], ["Zn", "3a", 0, 0, 0.3147], ["Zn", "3a", 0, 0, 0.8174], ["Zn", "9b", 0.1673, 0.8327, 0.3975], ["Zn", "9b", 0.1671, 0.8329, 0.9001]], "relaxed_in": "r²SCAN", "starting_structure": "a calculated one from the Alexandria database"}, "ground_state": {"method": "r²SCAN", "program": "our DFT code", "energy_above_hull_meV_per_atom": 59, "magnetic_order": "none"}, "notes_on_the_results": {"notes": ["Within 1.5 eV of the Fermi level the density of states, per eV and atom and averaged over about 0.1 eV, is highest (0.48) at +1.20 eV. Within 1.5 eV of the Fermi level it is lowest (0.27) at −1.45 eV.", "The rest of the states lies in shells that aren't named, such as most elements' outer s, or in no orbital, as between the atoms. At the Fermi level it is so large that the named shells are a poor description. Most metals' empty p shells aren't projected on, so their neighbours' counts and shares take in part of that weight."]}, "run_times": {"this_property": ["Our DFT code, r²SCAN single point with density of states, 2 runs (12 atoms, 8×8×8 k-mesh, 14×14×14 k-mesh for the density of states): 76 to 95 s each on 16 vCPUs (AMD EPYC).", "Of these, the runs added for the analysis of the shells (methods run: r²SCAN) used 25 vCPU-minutes.", "Of these, the runs added for the analysis of the Fermi level (methods run: r²SCAN) used 20 vCPU-minutes.", "A calculation may also rest on runs that weren't added for it."]}}